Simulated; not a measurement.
{"formula": "CoSi3P3", "space_group": "P2_1", "property": "refractive index and optical absorption", "method": {"name": "r²SCAN by independent particles, moved to HSE06's gap, without excitons, local fields, phonons or spin–orbit coupling", "program": "dft", "known_error": "In our tests on 54 crystals with direct gaps over 1.2 eV, it missed the refractive index measured below the gap by 3% on average, while Abbe numbers were about a quarter too high, and absorption near the edge was often only half the measured."}, "notes": ["The onsets share the error of HSE06's gap. In our tests on eight compounds of Cr, Fe, Co or Ni without moments, HSE06's gap was always wider than the measured one, by 0.5 to 2.3 eV, about as much as it lay above plain r²SCAN's.", "Coordinates of k are in the reciprocal axes of the conventional cell.", "The remaining notes are on the crystal's structure and ground state.", "The gap in r²SCAN is typically 20 to 30% too narrow, by our tests."], "caution": "Some of these results are doubtful; see the notes after them.", "values": {"refractive_index_at_long_wavelengths": 3.84, "electronic_permittivity": 14.8, "refractive_index_at_589_nm": 4.74, "refractive_index_at_589_nm_by_polarisation": {"along b": 4.61, "nearly perpendicular to the bc plane": 4.7, "at 4° from c": 4.92}, "birefringence_at_long_wavelengths": 0.099, "birefringence_at_589_nm": 0.308, "abbe_number": null, "onset_of_direct_absorption_at_1_per_μm_eV": 2.15, "onset_above_band_gap_eV": 0.26, "onset_of_direct_absorption_at_10_per_μm_eV": 2.3, "direct_absorption_at_589_nm_per_μm": 0.26, "efficiency_of_an_ideal_solar_cell_0.5_μm_thick_by_direct_absorption_percent": 17.2}, "structure": {"cell": {"a": 5.903, "b": 5.712, "c": 12.747, "beta": 90.09}, "sites": [["Co", "2a", 0.0077, 0, 0.3784], ["Co", "2a", 0.4811, 0.0687, 0.8852], ["Si", "2a", 0.0633, 0.5362, 0.9276], ["Si", "2a", 0.0792, 0.3691, 0.4542], ["Si", "2a", 0.1734, 0.505, 0.1805], ["Si", "2a", 0.3613, 0.9502, 0.4272], ["Si", "2a", 0.3723, 0.9707, 0.7227], ["Si", "2a", 0.473, 0.9374, 0.1717], ["P", "2a", 0.0253, 0.1264, 0.6738], ["P", "2a", 0.124, 0.1422, 0.9264], ["P", "2a", 0.1315, 0.1106, 0.2196], ["P", "2a", 0.3463, 0.5777, 0.6797], ["P", "2a", 0.4134, 0.6971, 0.9507], ["P", "2a", 0.4391, 0.5527, 0.4277]], "relaxed_in": "r²SCAN", "starting_structure": "a calculated one from the Materials Project"}, "ground_state": {"method": "r²SCAN", "program": "dft", "energy_above_hull_meV_per_atom": 0, "magnetic_order": "none"}, "notes_on_the_results": {"notes": ["Every transition is moved up by 0.46 eV, which makes the least direct gap 2.07 eV, as in HSE06. The band gap in HSE06 is 1.89 eV, and without phonons nothing is absorbed between the two.", "The transition across r²SCAN's least direct gap, at the zone-boundary point k = (0.5, 0, −0.5), is forbidden or nearly so: its Kane energy 2|p|²/m is under 0.01 eV. The first transition at that point whose mean Kane energy is 1 eV or more lies 0.47 eV higher.", "The polarisations' onsets lie close together: their spread, from where one reaches 1 per μm to where all do, is 0.04 eV.", "Up to 9 eV, the mean ε₂, smoothed, has a peak of 23 at 4.9 eV.", "Light of 589 nm lies above the direct gap, so the index there is the real part of a complex one, which we haven't tested and which can change fast with the wavelength. The mean index rises by 0.5665 from 656 to 486 nm, for an Abbe number of 6.6, which doesn't count, since the crystal absorbs at or near those wavelengths.", "Sunlight (AM1.5G) offers 17.2 mA/cm² above the band gap of 1.89 eV, of which a film 500 nm thick on a mirror, with no reflection at its front, absorbs 11.8. With only the radiative loss of a perfect absorber with that gap, a film's efficiency would be 17.2%.", "If this gap lies between the filled and the empty d levels of Co, HSE06 may overstate it, since in pyrite it sets such levels over 1 eV farther apart than GW does (Zhang and Jiang, 2021, Front. Chem. 9, 747972). The onsets would then be too high, and the index too low."]}, "run_times": {"this_property": ["HSE06 single point with band energies (28 atoms, 50 k-points, bands at 9 k-points): 3.9 min on 32 vCPUs (AMD EPYC).", "r²SCAN single point with independent-particle optics, 2 runs (28 atoms, 50 k-points): 21 s (1 k-point for the optics, 61 empty bands) and 7.2 min (110 empty bands) on 16 vCPUs (AMD EPYC).", "Together these used 4.1 vCPU-hours."]}}